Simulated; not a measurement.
{"formula": "Bi2Te2S", "space_group": "R3m", "property": "band gap", "method": {"name": "HSE06, without phonons or spin–orbit coupling, but for the values that name the coupling", "program": "dft", "known_error": "In our tests on 56 compounds of Tl, Pb or Bi, HSE06 without spin–orbit coupling missed the measured gap by 0.5 eV on average, and was usually too wide."}, "notes": ["HSE06's band edges were sought on its k-mesh, at points where the ground state's bands lie at or near their edges, and where its own levels pointed to a narrower gap. So a place that symmetry doesn't fix is usually taken from those bands, and is only rough.", "The change that spin–orbit coupling makes to the gap is from HSE06 made self-consistent with it.", "The gap with the coupling is the one to compare with measurement.", "In our tests on 16 gaps under 4 eV, HSE06 with the coupling was 0.2 eV narrower than measured on average, and it can be 1 eV narrower in an ionic crystal.", "Coordinates of k are in the reciprocal axes of the conventional cell."], "caution": "Some of these results are doubtful; see the notes after them.", "values": {"band_gap_eV": 1.25, "gap_type": "indirect", "valence_top_at": "near k = (0, 0.07, 1.2)", "conduction_bottom_at": "Γ", "least_direct_gap_eV": 1.32, "least_direct_gap_at": "Γ", "band_gap_with_spin_orbit_eV": 0.1, "least_direct_gap_with_spin_orbit_eV": 0.15}, "measured": ["Measured on Bi2Te2S (R-3m): band gap 0.22 eV (polycrystal, from the Seebeck coefficient against temperature)."], "structure": {"cell": {"a": 4.272, "c": 30.088}, "sites": [["Bi", "3a", 0, 0, 0], ["Bi", "3a", 0, 0, 0.1934], ["Te", "3a", 0, 0, 0.3917], ["Te", "3a", 0, 0, 0.5951], ["S", "3a", 0, 0, 0.8171]], "relaxed_in": "r²SCAN+rVV10", "starting_structure": "a calculated one from the Alexandria database"}, "ground_state": {"method": "r²SCAN+rVV10", "program": "dft", "energy_above_hull_meV_per_atom": 51, "band_gap_eV": 1.03, "band_gap_with_spin_orbit_eV": 0.0, "magnetic_order": "none"}, "notes_on_the_results": {"notes": ["At their nearest, the two edges' k-points lie 0.28 Å⁻¹ apart.", "In so narrow a gap the coupling may have inverted the bands, which this calculation doesn't check.", "The remaining notes are on the crystal's structure and ground state.", "The crystal lies 51 meV per atom above another structure of this formula, a measured one (COD 9012420) in space group R-3m."]}, "run_times": {"this_property": ["HSE06 single point with band energies (5 atoms, 100 k-points, bands at 8 k-points): 30 s on 16 vCPUs (AMD EPYC).", "HSE06+SOC single point with band energies, 7 runs (5 atoms, 100 k-points): from 3.0 min (bands at 3 k-points) to 4.1 min (bands at 6 k-points) on 16 vCPUs (AMD EPYC), summing to 25 min.", "Together these used 6.7 vCPU-hours."]}}